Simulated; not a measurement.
{"formula": "CrW2TeO12", "space_group": "P1", "property": "elastic stiffness", "method": {"name": "r²SCAN, from the stresses under strains of about 1% with the atoms relaxed, at 0 K", "program": "dft", "known_error": "In our tests of r²SCAN on semiconductors and insulators without moments, the bulk modulus was typically 6% from the measured one (167 crystals), and the shear modulus 4%, mostly too high (57)."}, "notes": ["The constants are the independent ones, in Voigt's notation, with x along a and y in the plane of a and b.", "The first three moduli are a polycrystal's, as Hill's means of Reuss's and Voigt's bounds, and they give the sound speeds and the Debye temperature. The hydrostatic bulk modulus is a single crystal's, in the limit of zero pressure. The minimum conductivity is Cahill's estimate of what vibrations alone would carry in the same solid fully disordered, at high temperature, and isn't the crystal's.", "An elastically stable crystal can still have unstable vibrations.", "The values leave out spin–orbit coupling.", "The remaining notes are on the crystal's structure and ground state.", "The gap in r²SCAN is typically 20 to 30% too narrow, by our tests."], "structure": {"cell": {"a": 5.054, "b": 5.268, "c": 7.286, "alpha": 92.97, "beta": 89.99, "gamma": 90.06}, "sites": [["Cr", "1a", 0, 0, 0], ["W", "1a", 0.5105, 0.4973, 0.0346], ["W", "1a", 0.9862, 0.9291, 0.4994], ["Te", "1a", 0.4982, 0.4286, 0.5355], ["O", "1a", 0.1021, 0.9455, 0.7916], ["O", "1a", 0.1861, 0.2337, 0.0779], ["O", "1a", 0.1977, 0.6323, 0.4842], ["O", "1a", 0.298, 0.7519, 0.082], ["O", "1a", 0.2959, 0.1294, 0.4818], ["O", "1a", 0.3933, 0.4275, 0.7869], ["O", "1a", 0.5957, 0.4238, 0.2812], ["O", "1a", 0.699, 0.7305, 0.5848], ["O", "1a", 0.7138, 0.1345, 0.976], ["O", "1a", 0.7995, 0.2264, 0.587], ["O", "1a", 0.8072, 0.6492, 0.9833], ["O", "1a", 0.8957, 0.9336, 0.2707]], "relaxed_in": "r²SCAN", "starting_structure": "a calculated one from the Alexandria database"}, "values": {"bulk_modulus_GPa": 64.9, "shear_modulus_GPa": 72.9, "young_modulus_GPa": 159, "poisson_ratio": 0.09, "elastically_stable": true, "elastic_constants_GPa": {"C11": 129, "C12": 42.0, "C13": -11.1, "C22": 192, "C23": 34.9, "C33": 200, "C44": 60.7, "C55": 61.0, "C66": 118, "C14": -24.9, "C15": -1.7, "C16": -1.3, "C24": -27.7, "C25": -0.7, "C26": 0.9, "C34": -21.8, "C35": 2.3, "C36": 1.5, "C45": 0.7, "C46": -2.2, "C56": 10.6}, "density_g_per_cm3": 6.34, "hydrostatic_bulk_modulus_GPa": 57.2, "bulk_modulus_bounds_GPa": [57.2, 72.5], "shear_modulus_bounds_GPa": [67.6, 78.3], "universal_anisotropy_index": 1.1, "bulk_over_shear_modulus": 0.89, "young_moduli_along_x_y_z_GPa": [111, 167, 183], "linear_compressibilities_along_x_y_z_per_TPa": [8.5, 3.33, 5.66], "longitudinal_sound_speed_km_per_s": 5.06, "transverse_sound_speed_km_per_s": 3.39, "mean_sound_speed_km_per_s": 3.71, "debye_temperature_K": 481, "minimum_lattice_thermal_conductivity_W_per_m_K": 1.2}, "ground_state": {"method": "r²SCAN", "program": "dft", "energy_above_hull_meV_per_atom": 55, "magnetic_order": "none"}, "run_times": {"this_property": ["r²SCAN relaxation in a fixed cell for the elastic constants, 13 runs (16 atoms, 96 k-points): from 12 s (4 steps) to 69 s (7 steps) on 16 vCPUs, summing to 5.9 min."]}}